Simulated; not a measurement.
{"formula": "K4(O2)6Br", "space_group": "Im-3", "property": "refractive index and optical absorption", "method": {"name": "r²SCAN by independent particles, moved to HSE06's gap, without excitons, local fields, phonons or spin–orbit coupling", "program": "dft", "known_error": "We have no test on magnets, and in our tests on 54 other crystals with direct gaps over 1.2 eV, it missed the refractive index measured below the gap by 3% on average."}, "notes": ["The onsets share the error of HSE06's gap. We have no test on such magnets, and in our tests on 44 magnetic insulators of 3d metals HSE06 missed the measured gap by 0.7 eV on average.", "The remaining notes are on the crystal's structure and ground state.", "r²SCAN can choose the wrong magnetic order, or give one to a crystal that really has none."], "caution": "Some of these results are doubtful; see the notes after them.", "structure": {"cell": {"a": 8.397}, "sites": [["K", "8c", 0.25, 0.25, 0.25], ["Br", "2a", 0, 0, 0], ["O", "24g", 0, 0.1212, 0.4249]], "relaxed_in": "r²SCAN", "starting_structure": "a calculated one from the Alexandria database"}, "values": {"refractive_index_at_long_wavelengths": 1.94, "electronic_permittivity": 3.76, "refractive_index_at_589_nm": 0.54, "abbe_number": null, "onset_of_direct_absorption_at_1_per_μm_eV": 1.55, "onset_above_band_gap_eV": 0.09, "onset_of_direct_absorption_at_10_per_μm_eV": 1.72, "direct_absorption_at_589_nm_per_μm": 7.7, "efficiency_of_an_ideal_solar_cell_0.5_μm_thick_by_direct_absorption_percent": 22.4}, "ground_state": {"method": "r²SCAN", "program": "dft", "energy_above_hull_meV_per_atom": 39, "magnetic_order": "ferrimagnetic", "kind_of_order_is_decided_in_this_method": false}, "notes_on_the_results": {"notes": ["Every transition is moved up by 0.92 eV, which makes the least direct gap 1.54 eV, as in HSE06. The band gap in HSE06 is 1.46 eV, and without phonons nothing is absorbed between the two.", "The transition across r²SCAN's least direct gap, at H, is weak: its Kane energy 2|p|²/m is 0.16 eV, as a mean over polarisations. That is summed over the 2 transitions within about 0.03 eV of the lowest. The first transition at that point whose mean Kane energy is 1 eV or more lies 2.77 eV higher.", "Some polarisation reaches 1 per μm at 1.54 eV, and at 1.63 eV all of them do, a spread of 0.09 eV.", "Up to 9 eV, the mean ε₂, smoothed by 0.1 eV, has 5 peaks, of which the lowest in energy and the most prominent are 6.6 at 1.9 eV, 13 at 4.2 eV, 5.3 at 6.8 eV and 2.6 at 7.3 eV.", "Light of 589 nm lies above the direct gap, so the index there is the real part of a complex one, which we haven't tested and which can change fast with the wavelength. The mean index doesn't rise from 656 nm to 486, where it is 2.26 and 1.57, so it has no Abbe number.", "Sunlight (AM1.5G) offers 30.5 mA/cm² above the band gap of 1.46 eV, of which a film 500 nm thick on a mirror, with no reflection at its front, absorbs 21.2 by direct transitions. With only the radiative loss of a perfect absorber with that gap, a film's efficiency would be 22.4%. That is as uncertain as the absorption near the edge.", "The shift exceeds the gap that it corrects, so the strength of the absorption near the edge is uncertain. Where that absorption is strong, the index is uncertain too, even at long wavelengths. In a magnet one shift for all transitions is crude, and those within an ion's own shell, which colour many such crystals, are missing. Its magnetic order, with its orbitals, has less symmetry than the given structure, and so adds to any difference between polarisations. Domains, or warmth, would average that part out. Local fields, which are strong in a molecule or a molecular ion, would lower the index most along its bonds, and can halve the birefringence.", "The order of its spins splits polarisations that the given structure makes alike, so the spread of the onsets is unsure, and the birefringence may owe something to that order.", "HSE06's run for the gap ends with other moments than the ground state's: the net moment per formula unit goes from 1.00 to 3.00 μB.", "The remaining notes are on the crystal's structure and ground state.", "The magnetic order is undecided, since the lowest states are too close to rank with confidence.", "The gap depends on the order: in r²SCAN and on the same k-points, another state, with opposed spins and no net moment, has a gap that is 0.30 eV wider.", "Where a spin is spread over several atoms, as here, the gap in r²SCAN was typically about half of HSE06's in our tests."]}, "run_times": {"this_property": ["HSE06 single point with band energies (17 atoms, 3×3×3 k-mesh, bands at 5 k-points, spin-polarised): 56 s on 16 vCPUs (Intel Xeon).", "r²SCAN single point with independent-particle optics (17 atoms, 6×6×6 k-mesh, 118 bands, k·p interpolation between the k-points, spin-polarised): 89 s on 16 vCPUs (Intel Xeon).", "r²SCAN single point with independent-particle optics (17 atoms, 6×6×6 k-mesh, 1 k-point for the optics, 24 empty bands, spin-polarised): 35 s on 16 vCPUs (Intel Xeon).", "Together these used 48 vCPU-minutes."]}}